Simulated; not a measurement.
{"formula": "TaVAl2", "space_group": "P4/mmm", "property": "relaxed structure and formation energy", "method": {"name": "r²SCAN", "program": "dft", "known_error": "On magnetic metals in our tests, it missed measured formation enthalpies by 0.08 eV per atom and volumes by 2% on average. Its competing phases and elements may have used any of our builds. Put on one zero, their energies agreed within 0.13 meV per atom in nine of ten, but about one magnetic run in fifty ended in another state."}, "notes": ["A learned potential took the relaxation's first steps, and DFT finished it. No distortion of lower symmetry was looked for, except any that an order of spins or orbitals brings, so the crystal may be unstable against one.", "In our tests the cohesive energies of 22 transition metals missed by 0.4 eV per atom on average, and a compound carries its elements' errors in proportion.", "The states at the Fermi level are averaged over about 0.1 eV.", "The formation energy is relative to bcc Ta, bcc V and fcc Al.", "Our list of phases has no other structure of this formula, so none was compared."], "caution": "Some of these results are doubtful; see the notes after them.", "values": {"formation_energy_eV_per_atom": -0.286, "energy_above_hull_meV_per_atom": 59, "cohesive_energy_eV_per_atom": 5.24, "band_gap_eV": 0.0, "states_at_fermi_level_per_eV_per_atom": 0.39, "unenhanced_sommerfeld_coefficient_mJ_per_K2_per_mol_of_atoms": 0.91, "density_g_per_cm3": 7.69, "volume_Å3_per_atom": 15.44, "magnetic_order": "antiferromagnetic", "kind_of_order_is_decided_in_this_method": true, "net_moment_μB_per_formula_unit": 0.0, "formation_energy_with_spin_orbit_eV_per_atom": -0.284, "band_gap_with_spin_orbit_eV": 0.0, "states_at_fermi_level_with_spin_orbit_per_eV_per_atom": 0.39, "dimensions_of_bonding": 3, "is_polar": false, "nearest_neighbours_Å": {"Al–Al": 2.74, "Ta–V": 2.74}, "neighbours": {"Ta": "4 V at 2.74 Å and 8 Al at 2.82 Å [cuboctahedron]", "V": "4 Ta at 2.74 Å and 8 Al at 2.82 Å [cuboctahedron]", "Al": "4 Al at 2.74 Å, 4 Ta at 2.82 Å and 4 V at 2.82 Å [cuboctahedron]"}, "shortest_distances_of_other_pairs_Å": {"Ta–Ta": 3.88, "V–V": 3.88}, "lowest_mixture_of_other_formulas": [{"formula": "TaAl3", "space_group": "I4/mmm", "share_of_atoms": 0.5, "formation_energy_eV_per_atom": -0.369, "structure_is_from": "the Materials Project"}, {"formula": "TaV2Al", "space_group": "Fm-3m", "share_of_atoms": 0.5, "formation_energy_eV_per_atom": -0.322, "structure_is_by_analogy": true}], "energy_above_that_mixture_meV_per_atom": 59}, "structure": {"cell": {"a": 3.876, "c": 4.11}, "sites": [["Ta", "1a", 0, 0, 0], ["V", "1c", 0.5, 0.5, 0], ["Al", "2e", 0, 0.5, 0.5]], "relaxed_in": "r²SCAN", "before_relaxation": {"source": "a calculated one from the Alexandria database", "space_group": "P4/mmm", "cell": {"a": 3.882, "c": 4.131}, "sites": [["Ta", "1a", 0, 0, 0], ["V", "1c", 0.5, 0.5, 0], ["Al", "2e", 0, 0.5, 0.5]]}}, "notes_on_the_results": {"notes": ["The values with spin–orbit coupling rest on a further run, with no atom moved and the spins started along c. All the others leave it out. The coupling's change in the states at the Fermi level is only rough, above all near a band's edge, since its tetrahedra aren't corrected for the bands' curvature.", "The hull is built from a list of measured and predicted phases of these elements, in the same method. Most of those were relaxed by a learned potential and then loosely by DFT, which in a few left the potential's cell as it was. Where a further search of such a phase's structure and magnetic order ended lower and lowers the hull, that result counts.", "Only some starts reach its moments, and DFT often gives such a metal moments that the real one lacks, so this one's may not be real."]}, "run_times": {"relaxation_and_ground_state": ["The learned potential PET-OMat, first guess at the structure, which DFT may not use (4 atoms): 11 s on 4 vCPUs (AMD EPYC).", "r²SCAN single point, 15 runs: from 4 s (4 atoms, 500 k-points, spin-polarised, light settings) to 34 s (8 atoms, 700 k-points, spin-polarised) on 4 vCPUs, summing to 3.0 min.", "r²SCAN relaxation, 2 runs (4 atoms, 588 k-points): 5 s (4 steps) and 8 s (5 steps) on 4 vCPUs (AMD EPYC).", "r²SCAN relaxation, 2 runs: 6 s (4 atoms, 3,380 k-points, 4 steps) and 7 s (8 atoms, 300 k-points, spin-polarised, 5 steps) on 16 vCPUs (AMD EPYC).", "r²SCAN single point with band energies (8 atoms, 700 k-points, bands at 183 k-points, spin-polarised): 9 s on 16 vCPUs (AMD EPYC).", "r²SCAN single point with density of states (8 atoms, 224 k-points, 1,792-point k-mesh for the density of states, spin-polarised): 22 s on 16 vCPUs (Intel Xeon).", "r²SCAN+SOC single point with density of states (8 atoms, 224 k-points, 1,792-point k-mesh for the density of states): 16 s on 16 vCPUs (AMD EPYC).", "Together these used 30 vCPU-minutes."]}}